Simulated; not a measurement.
{"formula": "Th3PN3", "space_group": "R-3", "property": "band gap", "method": {"name": "HSE06, without phonons or spin–orbit coupling, but for the values that name the coupling", "program": "dft", "known_error": "In our tests on 150 semiconductors to which it gave 1 to 4 eV, HSE06 missed the measured gap by 0.3 eV on average, and was up to about 1 eV too narrow in ionic ones."}, "notes": ["HSE06's band edges were sought on its k-mesh, at points where the ground state's bands lie at or near their edges, and where its own levels pointed to a narrower gap. So a place that symmetry doesn't fix is usually taken from those bands, and is only rough.", "The change that spin–orbit coupling makes to the gap is from HSE06 made self-consistent with it.", "Coordinates of k are in the reciprocal axes of the conventional cell."], "structure": {"cell": {"a": 6.986, "c": 21.035}, "sites": [["Th", "18f", 0.0036, 0.3545, 0.4028], ["P", "6c", 0, 0, 0.1668], ["N", "18f", 0.0087, 0.3213, 0.6231]], "relaxed_in": "r²SCAN", "starting_structure": "a calculated one from the Alexandria database"}, "values": {"band_gap_eV": 1.13, "gap_type": "indirect", "valence_top_at": "near k = (0.21, −0.07, 0.45)", "conduction_bottom_at": "Γ", "least_direct_gap_eV": 1.25, "least_direct_gap_at": "near k = (0.03, −0.01, 0.21)", "band_gap_with_spin_orbit_eV": 1.13, "least_direct_gap_with_spin_orbit_eV": 1.22}, "ground_state": {"method": "r²SCAN", "program": "dft", "energy_above_hull_meV_per_atom": 22, "band_gap_eV": 0.68, "band_gap_with_spin_orbit_eV": 0.69, "magnetic_order": "none"}, "notes_on_the_results": {"notes": ["At their nearest, the two edges' k-points lie 0.24 Å⁻¹ apart."]}, "run_times": {"this_property": ["HSE06 single point with band energies, 2 runs (14 atoms, bands at 2 k-points): 10 s (16 k-points) and 45 s (4×4×4 k-mesh) on 16 vCPUs.", "HSE06+SOC single point with band energies (14 atoms, 16 k-points, bands at 2 k-points): 3.6 min on 16 vCPUs (Intel Xeon).", "Together these used 73 vCPU-minutes."]}}